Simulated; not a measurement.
{"formula": "Sc2TiCo2", "space_group": "C2/c", "property": "magnetocrystalline anisotropy and orbital moments", "method": {"name": "r²SCAN with spin–orbit coupling, in the projected form, by second variation, summed by tetrahedra, without the spins' canting", "program": "dft", "known_error": "On 20 ferromagnetic metals in our tests, given their measured structures and orders, it had the measured easy direction for 16 and the anisotropy constant within a factor of two for 10, but another order can reverse its sign. r²SCAN has no unique form for spins that can tilt. On 60 random magnets with small cells, in the DFT code but with smearing, older PAW data and coarser k-meshes, the spin–orbit part in its multicollinear form, which we trust less, differed from the projected form's by a median of 21%, and had the other sign for 6."}, "notes": ["The anisotropy is for 0 K, and includes the dipolar energy. We haven't tested the orbital moments against measurements.", "The remaining notes are on the crystal's structure and ground state.", "r²SCAN puts the magnetic metals Cr, Fe and Co too low in energy beside many of their compounds, so one that has been made can seem unstable, most of all where that element is among its competing phases."], "caution": "The crystal's structure or ground state is in some doubt; see the notes after the results.", "values": {"anisotropy_constant_MJ_per_m3": 0.017, "anisotropy_energy_meV_per_magnetic_atom": 0.0044, "easy_axis": "[0.07 0 1]", "hard_axis": "[1 0 0.16]", "direction_is_clear_of_the_k_point_error": true, "orbital_moments_μB": {"spins along [0.07 0 1]": {"Sc": -0.002, "Co": 0.015}, "spins along b": {"Sc": 0.0, "Co": 0.012}}}, "structure": {"cell": {"a": 9.123, "b": 5.215, "c": 7.107, "beta": 102.73}, "sites": [["Sc", "8f", 0.1468, 0.136, 0.1458], ["Ti", "4e", 0, 0.6106, 0.25], ["Co", "8f", 0.1407, 0.3519, 0.4995]], "relaxed_in": "r²SCAN", "starting_structure": "a calculated one from the Alexandria database"}, "ground_state": {"method": "r²SCAN", "program": "dft", "energy_above_hull_meV_per_atom": 120, "magnetic_order": "antiferromagnetic", "kind_of_order_is_decided_in_this_method": false}, "notes_on_the_results": {"notes": ["In the calculated order, spins are parallel out to 3.00 Å, and opposed in all of the Co–Co pairs at 3.87 Å and in all at 3.89 Å. The real crystal's pattern can be another.", "Spin–orbit coupling is added to the collinear state by second variation. In r²SCAN the spin moments within atomic spheres are Sc ±0.04, Co ±0.30 μB.", "The easiest direction is [0.07 0 1]. Spins along b cost 0.0044 meV per magnetic atom more, and along [1 0 0.16], the hardest, 0.0053. The barrier between the first two is K = 0.0171 MJ/m³, to within about 0.0031 from the k-points and how they are summed.", "In meV per magnetic atom, the energy along b less that along [0.07 0 1] is made of +0.0047 from spin–orbit coupling in second variation with smearing, −0.0001 from removing the smearing and −0.0002 from the dipolar fields between the atoms (without a sample's shape). Half the change in each element's spin–orbit energy is Sc −0.0001, Ti +0.0002, Co +0.0046. That splits what two elements cause together equally between them, and would add up to the first part if second order were exact.", "Orbital moments are means over a site's atoms, projected on orthogonalised (Löwdin) atomic orbitals, in second variation, and positive where parallel to the atom's spin.", "The dipolar part is summed over the spin density of the run without spin–orbit coupling. It leaves out each atom's field on itself, taking an atom to be all the points that lie nearest to it.", "In its projected form, r²SCAN sees the spin density only along the direction that is being tested, so a tilt of the spins away from that direction has no exchange field. Symmetry lets the spins cant when they lie along some of these directions. The projected form leaves out the energy of that canting, which can exceed the whole anisotropy, and reverse its sign.", "The moments in this calculation differ from the ground state's by up to 0.13 μB, so it may be in another electronic state, with another anisotropy.", "The finest k-mesh has 1,960 points. The directions' energies are summed on it by tetrahedra, which have no smearing but converge more slowly with the k-mesh. The density, the spin and orbital moments and the elements' shares have a Gaussian smearing of 0.1 eV. The PAW data and the cutoff, of 561 eV, are the defaults of the DFT code.", "The remaining notes are on the crystal's structure and ground state.", "The magnetic order is undecided, since the lowest states are too close to rank with confidence. DFT often gives a metal weak moments that the real one lacks, so this one's may not be real."]}, "run_times": {"this_property": ["r²SCAN single point (10 atoms, 245 k-points, spin-polarised): 3.1 min on 8 vCPUs (Intel Xeon).", "NumPy and SciPy, dipolar sum over the spin density: 10 s on 8 vCPUs (Intel Xeon).", "r²SCAN single point with force-theorem magnetic anisotropy, continued from the converged state (10 atoms, 245 k-points, 1,960-point k-mesh for the non-self-consistent bands, spin-polarised): 19 min on 8 vCPUs (Intel Xeon).", "Together these used 3.0 vCPU-hours."]}}